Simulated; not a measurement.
{"formula": "Cd4As2I3", "space_group": "Pa-3", "property": "relaxed structure and ground state", "method": {"name": "PBE", "program": "dft", "in_general": "The crystal is relaxed with density functional theory in a plane-wave PAW code, using PBE, a GGA functional, with spin. DFT starts from a learned potential's guess (PET-MAD or PET-OMat) where that lies near the starting structure, and from the starting structure too where the guess goes far. A few collinear magnetic orders are tried wherever a moment survives, and the relaxation keeps the starting symmetry unless such an order lowers it. All this is at 0 K, for perfectly ordered crystals, without zero-point energy, spin–orbit coupling, a Hubbard U or long-range dispersion forces.", "caveats": ["Spin–orbit coupling, which is left out, may narrow this gap. In our tests on 207 iodides, pooled over methods from PBE and r²SCAN to hybrids and G₀W₀, it took 0.2 eV off the gap in the median, and up to 0.5."]}, "values": {"volume_Å3_per_atom": 32.62, "density_g_per_cm3": 5.54, "formation_energy_eV_per_atom": -0.367, "band_gap_eV": 1.19, "least_direct_gap_eV": 1.19, "magnetic_order": "none"}, "structure": {"cell": {"a": 13.293}, "sites": [["Cd", "8c", 0.222, 0.222, 0.222], ["Cd", "24d", -0.0006, 0.2445, 0.5365], ["As", "8c", 0.1091, 0.1091, 0.1091], ["As", "8c", 0.4465, 0.4465, 0.4465], ["I", "24d", 0.0621, 0.7363, 0.6849]], "relaxed_in": "PBE", "starting_structure": "a measured one from the Crystallography Open Database", "before_relaxation": {"space_group": "Pa-3", "cell": {"a": 12.993}, "sites": [["Cd", "8c", 0.2176, 0.2176, 0.2176], ["Cd", "24d", 0.0048, 0.2417, 0.5341], ["As", "8c", 0.1033, 0.1033, 0.1033], ["As", "8c", 0.4467, 0.4467, 0.4467], ["I", "24d", 0.0631, 0.7433, 0.6862]]}}, "measured": ["Measured at an unlisted temperature: a = 12.993 Å (Gallay et al., Acta Crystallographica B, 1975; COD 1001624). The relaxed volume is 7.1% larger. In the measured cell, the relaxed fractional coordinates put every atom within 0.14 Å of its measured place."], "notes_on_the_results": {"notes": ["Relaxed Cd₄As₂I₃: space group Pa-3, 72 atoms in the primitive cell, 32.62 Å³ per atom, 5.54 g/cm³", "Neighbours: Cd1 has 1 As at 2.60 Å and 3 I at 2.96 Å [CdAsI₃, with angles of 91 and 125°]. Cd2 has 2 As at 2.62 and 2.64 Å (146° apart) and 2 I at 3.06 and 3.29 Å [CdAs₂I₂, with angles of 80 to 146°; 2 more I at 3.79 to 3.83 Å]. As1 has 4 Cd (1 at 2.60 and 3 at 2.62 Å). As2 has 1 As at 2.46 Å and 3 Cd at 2.64 Å. I has 3 Cd (1 at 2.96, 1 at 3.06 and 1 at 3.29 Å). The shortest Cd–Cd distance is 3.88 Å.", "Formation energy: −0.367 eV per atom, from hcp Cd (space group P6_3/mmc), grey As (space group R-3m) and solid I₂ (space group Cmce).", "Magnetism: no moments survive from a start with parallel spins.", "Band gap (PBE): 1.19 eV, direct, at Γ. Spin–orbit coupling, which is left out, may narrow this gap. In our tests on 207 iodides, pooled over methods from PBE and r²SCAN to hybrids and G₀W₀, it took 0.2 eV off the gap in the median, and up to 0.5."]}, "run_times": {"this_calculation": ["The learned potential PET-MAD, first guess at the structure, which DFT may not use (72 atoms): 12 s on 4 vCPUs (Intel Xeon).", "PBE single point, 2 runs (72 atoms): 23 s (3×3×3 k-mesh) and 24 s (4 k-points, spin-polarised) on 16 vCPUs (AMD EPYC).", "PBE relaxation (72 atoms, 4 k-points, 5 steps): 27 s on 16 vCPUs (AMD EPYC).", "PBE single point with band energies, 2 runs (72 atoms, 4 k-points): 18 s (bands at 2 k-points) and 29 s (bands at 6 k-points) on 16 vCPUs (AMD EPYC).", "Together these used 33 vCPU-minutes."]}}